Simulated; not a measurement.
{"formula": "Li3MnNp3Se8", "space_group": "R-3m", "property": "relaxed structure and formation energy", "method": {"name": "r²SCAN", "program": "dft", "known_error": "On compounds of Pa to Cm in our tests, with or without rVV10, it missed over 50 measured formation enthalpies by 0.07 to 0.08 eV per atom and 147 volumes by 2.2% on average."}, "notes": ["A learned potential took the relaxation's first steps, and DFT finished it. No distortion of lower symmetry was looked for, except any that an order of spins or orbitals brings, so the crystal may be unstable against one.", "The values with spin–orbit coupling rest on a further run, with no atom moved and the spins started along c. All the others leave it out. With Pa to Cm we haven't tested the coupling's effect on the formation energy against measurement, and it can differ much between functionals and between programs.", "The hull is built from a list of measured and predicted phases of these elements, in the same method. Most of those were relaxed by a learned potential and then loosely by DFT, which in a few left the potential's cell as it was.", "In our tests the cohesive energies of 22 transition metals missed by 0.4 eV per atom on average, and a compound carries its elements' errors in proportion.", "In our tests the cohesive energies of Th to Cm missed by up to 1 eV per atom.", "The states at the Fermi level are averaged over about 0.1 eV.", "A label such as Se1 counts that element's sites, in the structure's order.", "Our list of phases has no other structure of this formula, so none was compared.", "A partly filled 5f shell has several states in r²SCAN, and a calculation can end in one that is up to 0.1 eV per atom above the lowest, with another gap and another ranking of the magnetic orders.", "The moments on neptunium are the spins alone, without the orbital moment, which opposes the spin and is usually as large or larger. The real moments on neptunium, and their order, may be quite different, or they may vanish.", "Neptunium has no stable isotope, so this crystal is radioactive.", "Without a U, r²SCAN can turn an insulating sulfide or selenide with moments into a metal, as r²SCAN did GaV₄S₈ in our tests, though most such metals had no gap in HSE06 either.", "r²SCAN can give a metal moments that are too large, or that the real one lacks, and can choose the wrong order."], "structure": {"cell": {"a": 8.157, "c": 19.245}, "sites": [["Li", "9d", 0.5, 0, 0.5], ["Mn", "3a", 0, 0, 0], ["Np", "9e", 0.5, 0, 0], ["Se", "6c", 0, 0, 0.247], ["Se", "18h", 0.1558, 0.8442, 0.0799]], "relaxed_in": "r²SCAN", "before_relaxation": {"source": "a calculated one from the Alexandria database", "space_group": "R-3m", "cell": {"a": 8.025, "c": 19.398}, "sites": [["Li", "9d", 0.5, 0, 0.5], ["Mn", "3a", 0, 0, 0], ["Np", "9e", 0.5, 0, 0], ["Se", "6c", 0, 0, 0.2472], ["Se", "18h", 0.1609, 0.8391, 0.081]]}}, "values": {"formation_energy_eV_per_atom": -1.521, "energy_above_hull_meV_per_atom": 37, "cohesive_energy_eV_per_atom": 4.27, "band_gap_eV": 0.0, "states_at_fermi_level_per_eV_per_atom": 0.42, "unenhanced_sommerfeld_coefficient_mJ_per_K2_per_mol_of_atoms": 1.0, "density_g_per_cm3": 6.37, "volume_Å3_per_atom": 24.65, "magnetic_order": "ferromagnetic", "kind_of_order_is_decided_in_this_method": true, "net_moment_μB_per_formula_unit": 15.0, "formation_energy_with_spin_orbit_eV_per_atom": -1.496, "band_gap_with_spin_orbit_eV": 0.0, "states_at_fermi_level_with_spin_orbit_per_eV_per_atom": 0.46, "dimensions_of_bonding": 3, "is_polar": false, "nearest_neighbours_Å": {"Mn–Se": 2.68, "Li–Se": 2.82, "Np–Se": 2.88}, "neighbours": {"Li": "6 Se (2 at 2.82 and 4 at 2.83 Å) [LiSe₆ octahedron, angles 85 to 95°]", "Mn": "6 Se at 2.68 Å [MnSe₆ octahedron]", "Np": "6 Se at 2.88 Å [NpSe₆ octahedron, angles 82 to 98°]", "Se1": "3 Li at 2.82 Å and 3 Np at 2.88 Å", "Se2": "1 Mn at 2.68 Å, 2 Li at 2.83 Å and 2 Np at 2.88 Å"}, "shortest_distances_of_other_pairs_Å": {"Li–Mn": 3.98, "Li–Np": 3.98}, "lowest_mixture_of_other_formulas": [{"formula": "Li2Se", "space_group": "Fm-3m", "share_of_atoms": 0.3, "formation_energy_eV_per_atom": -1.429, "structure_is_from": "the Materials Project"}, {"formula": "NpSe2", "space_group": "Pbcm", "share_of_atoms": 0.3, "formation_energy_eV_per_atom": -1.69, "structure_is_by_analogy": true}, {"formula": "Np3Se5", "space_group": "Pnma", "share_of_atoms": 0.267, "formation_energy_eV_per_atom": -1.865, "structure_is_from": "the Materials Project"}, {"formula": "MnSe", "space_group": "F-43m", "share_of_atoms": 0.133, "formation_energy_eV_per_atom": -0.94, "structure_is_from": "the Materials Project"}], "energy_above_that_mixture_meV_per_atom": 37}, "notes_on_the_results": {"notes": ["Through its 6 Se, Li shares edges with 4 Li, 2 Mn and 4 Np, and corners with 6 Np. Through its 6 Se, Mn shares edges with 6 Li and 6 Np. Through its 6 Se, Np shares edges with 4 Li, 2 Mn and 4 Np, and corners with 6 Li.", "The formation energy is relative to bcc Li, antiferromagnetic δ-Mn (lower in r²SCAN than its usual form), α-Np and trigonal Se.", "The MnSe in the mixture lies 40 meV per atom below its usual form, which is in space group Fm-3m (COD 1541251).", "Its Fermi level lies about 0.5 eV below a gap of about 0.6 eV, with 2 holes between them for every 15 atoms. r²SCAN puts the filled 5f levels of neptunium too high and the empty ones too low, which can close a gap, and then makes its magnetic order unreliable."]}, "run_times": {"relaxation_and_ground_state": ["The learned potential PET-OMat, first guess at the structure, which DFT may not use (15 atoms): 15 s on 4 vCPUs (Intel Xeon).", "r²SCAN single point, 5 runs (15 atoms, spin-polarised): from 95 s (3×3×3 k-mesh) to 4.3 min (108 k-points, light settings) on 4 vCPUs (Intel Xeon), summing to 16 min.", "r²SCAN single point, 10 runs (spin-polarised): from 32 s (30 atoms, 49 k-points, light settings) to 8.5 min (60 atoms, 100 k-points) on 16 vCPUs, summing to 24 min.", "r²SCAN relaxation (15 atoms, 5×5×5 k-mesh, spin-polarised, 6 steps): 3.0 min on 16 vCPUs (Intel Xeon).", "r²SCAN single point with band energies, 2 runs (15 atoms, 400 k-points, spin-polarised): 2.7 min (bands at 14 k-points) and 4.3 min (bands at 91 k-points) on 16 vCPUs (Intel Xeon).", "r²SCAN single point with density of states (15 atoms, 4×4×4 k-mesh, 8×8×8 k-mesh for the density of states, spin-polarised): 94 s on 16 vCPUs (Intel Xeon).", "r²SCAN+SOC single point with density of states (15 atoms, 4×4×4 k-mesh, 8×8×8 k-mesh for the density of states): 4.0 min on 16 vCPUs (AMD EPYC).", "Together these used 12 vCPU-hours."]}}